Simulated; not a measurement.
{"formula": "Sr2HoMoO6", "space_group": "P2_1/c", "property": "relaxed structure and formation energy", "method": {"name": "r²SCAN+U (U = 2.7 eV on Mo)", "program": "our DFT code", "known_error": "On oxides and halides with a U in our tests, it missed measured formation enthalpies by 0.03 eV per atom and volumes by 1% on average. Its competing phases and elements may have used one too. Put on one zero, their energies agreed within 0.13 meV per atom in nine of ten, but about one magnetic run in fifty ended in another state."}, "notes": ["A learned potential took the relaxation's first steps, and DFT finished it. No distortion of lower symmetry was looked for, except any that an order of spins or orbitals brings, so the crystal may be unstable against one.", "The hull is built from a list of measured and predicted phases of these elements, in the same method. Most of those were relaxed by a learned potential and then loosely by DFT, which in a few left the potential's cell as it was.", "The energies of the metals with a U, and of O₂, F₂ and Cl₂, each have a shift that is fitted to measured formation enthalpies.", "A label such as O1 counts that element's sites, in the structure's order.", "Our list of phases has no other structure of this formula, so none was compared.", "Ho is calculated as trivalent, with its 4f electrons held in the core, so their moment and levels are left out. Its PAW file is pslibrary's, regenerated with an added f projector that was set by agreement with VASP.", "Holding 4f in the core leaves false steps in formation energy from one lanthanide to the next. In our tests against measurement, and relative to La₂O₃, the sesquioxides in plain r²SCAN are bound too weakly by 0.4 eV for each Pr, 0.25 for Nd and 0.1 for Sm, and too strongly by up to 0.1 for Tb to Er and 0.2 for Tm. Gd's and Lu's, with 4f in the valence, are 0.15 and 0.2 too weak on that scale. The steps are smaller in alloys. The energy above the hull mostly cancels these steps. A frozen 4f shell overstates the lanthanides' contraction. In our r²SCAN tests against measured cells, insulators' volumes were typically 2% too large with Pr or Nd and 1 to 2% too small with Dy to Tm, against 0.5% too large with Y, La or Lu.", "The gap in r²SCAN+U may be too narrow, but a U on Mo or W can also open a gap in a crystal that is really a metal.", "r²SCAN+U can choose the wrong magnetic order, or give one to a crystal that really has none.", "A U can give moments to a compound with one d electron that really has none, as it does the metal SrVO₃, and VO₂, whose ions really pair."], "caution": "Some of these results are doubtful; see the notes after them.", "values": {"formation_energy_eV_per_atom": -3.101, "energy_above_hull_meV_per_atom": 0, "band_gap_eV": 1.01, "gap_is_direct": false, "least_direct_gap_eV": 1.14, "density_g_per_cm3": 6.39, "volume_Å3_per_atom": 13.82, "magnetic_order_without_4f_moments": "ferromagnetic", "kind_of_order_is_decided_in_this_method": true, "net_moment_without_4f_moments_μB_per_formula_unit": 1.0, "dimensions_of_bonding": 3, "is_polar": false, "nearest_neighbours_Å": {"Mo–O": 1.93, "Ho–O": 2.19, "Sr–O": 2.52}, "neighbours": {"Sr": "10 O (8 at 2.52 to 2.87 and 2 at 3.25 to 3.28 Å) [2 more O at 3.46 to 3.52 Å]", "Ho": "6 O (2 at 2.19, 2 at 2.21 and 2 at 2.26 Å) [HoO₆ octahedron]", "Mo": "6 O (2 at 1.93, 2 at 2.00 and 2 at 2.01 Å) [MoO₆ octahedron]", "O1": "1 Mo at 2.01 Å, 1 Ho at 2.21 Å and 4 Sr (2 at 2.52 to 2.63 and 2 at 3.25 to 3.28 Å)", "O2": "1 Mo at 2.00 Å, 1 Ho at 2.19 Å and 3 Sr (1 at 2.52 and 2 at 2.84 Å)", "O3": "1 Mo at 1.93 Å, 1 Ho at 2.26 Å and 3 Sr (1 at 2.57, 1 at 2.84 and 1 at 2.87 Å)"}, "shortest_distances_of_other_pairs_Å": {"Sr–Ho": 3.39, "Sr–Mo": 3.41}, "lowest_mixture_of_other_formulas": [{"formula": "Sr3MoO6", "space_group": "P1", "share_of_atoms": 0.417, "formation_energy_eV_per_atom": -2.848, "structure_is_by_analogy": true}, {"formula": "Sr4Mo3O10", "space_group": "Pbca", "share_of_atoms": 0.283, "formation_energy_eV_per_atom": -2.695, "structure_is_by_analogy": true}, {"formula": "Ho2O3", "space_group": "Ia-3", "share_of_atoms": 0.25, "formation_energy_eV_per_atom": -4.035, "structure_is_from": "the Materials Project"}, {"formula": "SrMoO4", "space_group": "I4_1/a", "share_of_atoms": 0.05, "formation_energy_eV_per_atom": -2.678, "structure_is_from": "the Materials Project"}], "energy_above_that_mixture_meV_per_atom": -8}, "structure": {"cell": {"a": 5.764, "b": 5.803, "c": 10.098, "beta": 125.07}, "sites": [["Sr", "4e", 0.2524, 0.0351, 0.7476], ["Ho", "2a", 0, 0, 0], ["Mo", "2d", 0.5, 0, 0.5], ["O", "4e", 0.1906, 0.0194, 0.262], ["O", "4e", 0.2578, 0.6962, 0.0379], ["O", "4e", 0.3502, 0.2297, 0.0373]], "relaxed_in": "r²SCAN+U (U = 2.7 eV on Mo)", "before_relaxation": {"source": "a calculated one from the Open Quantum Materials Database", "space_group": "P2_1/c", "cell": {"a": 5.778, "b": 5.825, "c": 10.009, "beta": 125.08}, "sites": [["Sr", "4e", 0.2582, 0.036, 0.7505], ["Ho", "2a", 0, 0, 0], ["Mo", "2d", 0.5, 0, 0.5], ["O", "4e", 0.1876, 0.0191, 0.2646], ["O", "4e", 0.2661, 0.6983, 0.0397], ["O", "4e", 0.3462, 0.225, 0.0419]]}}, "notes_on_the_results": {"notes": ["Through its 10 O, Sr shares faces with 2 Sr, 2 Ho and 2 Mo, edges with 4 Sr, 2 Ho and 2 Mo, and corners with 8 Sr. Through its 6 O, Ho shares faces with 4 Sr, edges with 4 Sr, and corners with 6 Mo. Through its 6 O, Mo shares faces with 4 Sr, edges with 4 Sr, and corners with 6 Ho.", "The formation energy is relative to fcc Sr (ferromagnetic in r²SCAN, unlike the real metal; the moments lower that metal by about 8 meV per Sr atom), hcp Ho (taken without spin, though weak 5d moments would lower that metal by about 20 meV per atom in r²SCAN with 4f frozen), Mo's fitted energy and O₂'s fitted energy.", "The relaxed crystal is itself among the listed phases, one built by analogy with a form of Sr₂DyMoO₆.", "Occupations of the d shells' natural orbitals, out of 1 for each spin, with U = 2.7 eV on Mo: Mo, majority 0.97, 0.41, 0.38, 0.35, 0.32 and minority 0.38 × 2, 0.29, 0.28, 0.23.", "The electrons with a U may settle in several states, and this is the lowest that a search found in this cell.", "The band gap is indirect, from the zone-boundary point k = (0.5, 0, −1) to Γ. Both edges of the gap belong to the majority spin. The least direct gap within one spin lies at a point near k = (0.02, 0, −0.43). Here k is in the reciprocal axes of the conventional cell."]}, "run_times": {"relaxation_and_ground_state": ["The learned potential PET-OMat, first guess at the structure, which DFT may not use (20 atoms): 11 s on 4 vCPUs (AMD EPYC).", "Our DFT code, r²SCAN+U single point, 8 runs (20 atoms): from 11 s (36 k-points, light settings) to 32 s (36 k-points, spin-polarised) on 4 vCPUs (AMD EPYC), summing to 2.7 min.", "Our DFT code, r²SCAN+U single point, 13 runs (spin-polarised): from 10 s (20 atoms, 36 k-points, light settings) to 3.3 min (80 atoms, 48 k-points) on 16 vCPUs (AMD EPYC), summing to 10 min.", "Our DFT code, r²SCAN+U search for the lowest filling of the orbitals, 2 runs (20 atoms, 8 k-points, spin-polarised, light settings): 17 s to 3.6 min each on 4 vCPUs (AMD EPYC).", "Our DFT code, r²SCAN+U relaxation (20 atoms, 72 k-points, spin-polarised, 14 steps): 55 s on 16 vCPUs (AMD EPYC).", "Our DFT code, r²SCAN+U single point with band energies, 3 runs (20 atoms, 192 k-points, spin-polarised): from 22 s (bands at 20 k-points) to 47 s (bands at 96 k-points) on 16 vCPUs (AMD EPYC), summing to 96 s.", "Together these used 3.8 vCPU-hours."]}}